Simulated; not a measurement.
{"formula": "C12H10Cl2CsN2O4", "space_group": "P-1", "property": "point defect", "of": {"defect": "H vacancy", "site": ["H", "2i", 0.1178, 0.624, 0.3703]}, "method": {"name": "r²SCAN+rVV10 supercell at one k-point, searched from several starting structures in PBEsol, corrected for its size, and set against HSE06's band edges", "program": "VASP 6.6.1, with our DFT code for the band edges and the permittivity, and pydefect 0.10.1 for the correction"}, "notes": ["Only the nearest neighbours are listed, so longer bonds may be left out."], "caution": "Some of these results are doubtful; see the notes after them.", "structure": {"cell": {"a": 5.947, "b": 10.595, "c": 12.365, "alpha": 108.86, "beta": 92.58, "gamma": 90.78}, "sites": [["Cs", "2i", 0.252, 0.4687, 0.1254], ["C", "2i", 0.2289, 0.0425, 0.9828], ["C", "2i", 0.21, 0.6124, 0.4448], ["C", "2i", 0.2315, 0.9269, 0.879], ["C", "2i", 0.2453, 0.014, 0.0899], ["C", "2i", 0.2417, 0.7995, 0.8825], ["C", "2i", 0.2551, 0.1266, 0.1902], ["C", "2i", 0.2566, 0.8848, 0.0939], ["C", "2i", 0.2579, 0.1625, 0.5456], ["C", "2i", 0.2572, 0.7701, 0.9903], ["C", "2i", 0.2702, 0.8605, 0.1998], ["C", "2i", 0.3885, 0.7226, 0.4922], ["C", "2i", 0.4221, 0.2792, 0.5841], ["O", "2i", 0.1841, 0.3475, 0.8607], ["O", "2i", 0.2158, 0.159, 0.9807], ["O", "2i", 0.275, 0.6546, -0.0076], ["O", "2i", 0.4001, 0.3721, 0.6725], ["N", "2i", 0.2614, 0.2211, 0.2703], ["N", "2i", 0.2791, 0.8421, 0.2872], ["H", "2i", 0.088, 0.6164, 0.5091], ["H", "2i", 0.1178, 0.624, 0.3703], ["H", "2i", 0.1207, 0.1752, 0.6034], ["H", "2i", 0.1917, 0.1493, 0.4585], ["H", "2i", 0.2015, 0.2588, 0.8657], ["H", "2i", 0.2504, 0.3475, 0.7899], ["H", "2i", 0.2836, 0.5138, 0.4195], ["H", "2i", 0.3147, 0.8211, 0.5125], ["H", "2i", 0.3474, 0.0718, 0.5418], ["H", "2i", 0.4664, 0.7203, 0.5736], ["Cl", "2i", 0.2265, 0.9627, 0.7536], ["Cl", "2i", 0.2422, 0.6634, 0.7618]], "relaxed_in": "r²SCAN+rVV10", "starting_structure": "a measured one from the Crystallography Open Database"}, "values": {"host_band_gap_eV": 0.77, "stable_charges": [1, 0], "transition_levels": [{"charges": "+1/0", "above_valence_band_eV": 0.41, "below_conduction_band_eV": 0.36}], "formation_energy_with_fermi_level_at_valence_band_top_eV": {"+1": 1.17, "0": 1.57}, "formation_energy_with_fermi_level_in_mid_gap_eV": 1.55, "growth_for_these_energies": {"chemical_potentials_from_elements_at_0_K_eV": {"H": -0.56}, "in_equilibrium_with": ["the phases into which the crystal would decompose, in its place", "elemental C", "solid CO₂ from the Materials Project", "solid H₂O from the Materials Project", "solid NH₄HCO₃ from the Materials Project"]}, "unpaired_electrons": {"+1": 0, "0": 1}}, "ground_state": {"method": "r²SCAN+rVV10", "program": "our DFT code", "energy_above_hull_meV_per_atom": 339, "magnetic_order": "none"}, "notes_on_the_results": {"notes": ["Charges from +3 to −3 were calculated, in a supercell of 124 atoms whose images lie 11.9 Å apart. There, at one mean-value k-point, away from Γ, VASP relaxed 15 defect structures with PBEsol, and then, with r²SCAN+rVV10, the best at each charge that the defect held. A relaxation stops, often at its first step in the second functional, once it is predicted to gain under 4 meV more in the first or 8 meV in the second, and that gain is counted. One that runs out of steps may have up to 50 meV left. The size correction (after Kumagai and Oba) uses a static permittivity of 3.8 to 6.5 by axis, from our DFT code's perturbation theory with r²SCAN. That functional gives this crystal a direct gap of only 0.53 eV, so the permittivity is a rough one, from a coarse k-mesh that avoids the points of high symmetry. Of two sites it is on the one that is lowest at a charge of +1, by 0.59 eV in PBEsol. Its other charges were started only there, and on another site its levels may differ. Of the ten sites that H has, only three were calculated.", "Aligned by the mean electrostatic potential, HSE06's valence-band top lies 0.08 eV below r²SCAN+rVV10's, and its conduction-band bottom 0.17 eV above r²SCAN+rVV10's, whose gap is 0.52 eV with the supercell's settings. Unless it is said below, a deep level stays put while those edges move, so its depth changes by that edge's shift.", "At a charge of +1, one H atom nearby moves 1.3 Å away from the site, and then has 1 N at 1.02 Å. At a charge of 0, with one unpaired electron and 79% of the atoms' spin on one C, its nearest C (at first 1.09 Å away) moves about 0.3 Å outwards.", "By these energies the crystal can't form from Cl₂, H₂, N₂ and O₂ at 1000 K and 1 bar (−1.20 eV for Cl, −0.71 eV for H, −1.03 eV for N and −1.10 eV for O), so, of the growths that its competing phases allow, the one that needs the least of those gases is taken, whether or not it is the best. These energies put the crystal 339 meV per atom above its competing phases of other formulas, so it is taken as level with them, which narrows the chemical potentials' range or fixes them.", "At a charge of 0 the defect can capture a hole from the valence-band top, which frees 0.41 eV. Its luminescence isn't settled, since the run at a charge of +1 with the atoms held didn't finish.", "It didn't settle on every site, so a lower one may have been missed.", "With the Fermi level at the valence-band top, the formation energy is 3.37 eV at a charge of −1. By these runs that charge is never stable, and in a larger cell the defect may not keep it.", "No growth is in equilibrium with so unstable a crystal. Its own atoms' chemical potentials are on average 0.34 eV higher than those that are used, and one element's may be many times that, which would shift the formation energies, but not the levels.", "The remaining notes are on the crystal's structure and ground state.", "At its size, the gap in r²SCAN+rVV10 is typically 20 to 40% too narrow, by our tests, and can be under half the real one."], "on_the_method": {"known_error": "This sort of defect wasn't checked systematically, but donors' levels deeper than 0.1 eV were 0.4 eV from measured ones on average, and anion vacancies' 0.6 eV; formation energies were 0.5 eV off for Schottky and Frenkel pairs, nearly all in halides, and a like calculation of neutral oxygen vacancies was 0.8 eV off."}}, "run_times": {"this_property": ["Our DFT code, r²SCAN single point, 2 runs (62 atoms): 10 s (16 k-points) and 26 s (60 k-points) on 16 vCPUs (AMD EPYC).", "Our DFT code, r²SCAN single point with band energies, 2 runs (62 atoms, 36 k-points): 38 s (bands at 58 k-points) and 1.7 min (bands at 112 k-points) on 16 vCPUs.", "Our DFT code, HSE06 single point with band energies (62 atoms, 12 k-points, bands at 3 k-points): 3.9 min on 32 vCPUs (Intel Xeon).", "Our DFT code, r²SCAN single point with band energies (62 atoms, 30 k-points, bands at 4 k-points): 26 s on 16 vCPUs (Intel Xeon).", "Our DFT code, r²SCAN DFPT permittivity and Born charges with their ground state (62 atoms, 12 k-points): 6.7 min on 16 vCPUs (AMD EPYC).", "Our DFT code, r²SCAN DFPT Γ-point phonons with their ground state (62 atoms, 12 k-points): 5.0 min on 16 vCPUs (Intel Xeon).", "pydefect, finite-size charge corrections, 13 runs: 2 to 4 s each on 4 vCPUs, summing to 28 s.", "Its runs, timed or not, include those on the perfect crystal, and any on an element, but not those behind its hull of competing phases."]}}